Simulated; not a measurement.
{"formula": "C8H16HgN6S2", "space_group": "C2/c", "property": "electric field gradients and quadrupole couplings", "method": {"name": "r²SCAN+rVV10", "program": "dft", "known_error": "These runs use's own PAW data, which differ from the ground state's."}, "notes": ["The gradients are for atoms at rest. Vzz is the tensor's principal value of largest size. A coupling is the size of eQVzz/h, for the isotope's tabulated quadrupole moment Q (Stone, IAEA, INDC(NDS)-0833, 2021). A site's number counts its element's sites in the structure's order.", "Spin–orbit coupling is left out, which can move the gradients at and beside Hg. In our tests it moved some heavy elements' by next to nothing, and Bi's in Bi₂Se₃ by over half.", "We haven't compared a gradient at Hg with measurement, so the known error doesn't cover it.", "Our tests had no ²H, and no ¹⁴N in a molecule. Where water or a CH₃, NH₃ or NH₄ group turns, a measured coupling is an average, and can be far smaller.", "The remaining notes are on the crystal's structure and ground state.", "In a crystal of molecules, the gap in r²SCAN+rVV10 was typically 35 to 45% narrower than by G₀W₀ in our tests."], "structure": {"cell": {"a": 18.158, "b": 7.309, "c": 13.881, "beta": 127.93}, "sites": [["Hg", "4e", 0, 0.2383, 0.25], ["C", "8f", 0.0822, 0.2918, 0.1976], ["C", "8f", 0.1288, 0.2207, 0.6569], ["C", "8f", 0.1597, 0.1008, 0.8437], ["C", "8f", 0.1809, 0.5002, 0.9907], ["N", "8f", 0.1014, 0.176, 0.7329], ["N", "8f", 0.1324, 0.3064, 0.1731], ["N", "8f", 0.2504, 0.4112, 0.1061], ["H", "8f", 0.032, 0.1616, 0.6913], ["H", "8f", 0.0665, 0.2638, 0.568], ["H", "8f", 0.1128, 0.4649, 0.9656], ["H", "8f", 0.1593, 0.1022, 0.645], ["H", "8f", 0.1848, 0.4534, 0.9194], ["H", "8f", 0.179, 0.3332, 0.6964], ["H", "8f", 0.1898, 0.3512, 0.4989], ["H", "8f", 0.2257, 0.3582, 0.1493], ["S", "8f", 0.1184, 0.0259, 0.9204]], "relaxed_in": "r²SCAN+rVV10", "starting_structure": "a measured one from the Crystallography Open Database"}, "values": {"sites": {"Hg": {"Vzz_1e21_V_per_m2": -68.2, "asymmetry": 0.24, "Vzz_axis": "towards a neighbouring C", "isotope": "201Hg", "quadrupole_coupling_size_MHz": 638, "highest_NQR_line_MHz": 322}, "C1": {"Vzz_1e21_V_per_m2": -5.07, "asymmetry": 0.01}, "C2": {"Vzz_1e21_V_per_m2": 3.22, "asymmetry": 0.04}, "C3": {"Vzz_1e21_V_per_m2": 2.71, "asymmetry": 0.14}, "C4": {"Vzz_1e21_V_per_m2": 3.33, "asymmetry": 0.03}, "N1": {"Vzz_1e21_V_per_m2": -7.86, "asymmetry": 0.36, "isotope": "14N", "quadrupole_coupling_size_MHz": 3.89, "highest_NQR_line_MHz": 3.27}, "N2": {"Vzz_1e21_V_per_m2": -8.75, "asymmetry": 0.03, "isotope": "14N", "quadrupole_coupling_size_MHz": 4.33, "highest_NQR_line_MHz": 3.28}, "N3": {"Vzz_1e21_V_per_m2": -6.86, "asymmetry": 0.42, "isotope": "14N", "quadrupole_coupling_size_MHz": 3.39, "highest_NQR_line_MHz": 2.9}, "H1": {"Vzz_1e21_V_per_m2": 3.04, "asymmetry": 0.22, "isotope": "2H", "quadrupole_coupling_size_MHz": 0.21, "highest_NQR_line_MHz": 0.169}, "H2": {"Vzz_1e21_V_per_m2": 2.66, "asymmetry": 0.09, "isotope": "2H", "quadrupole_coupling_size_MHz": 0.184, "highest_NQR_line_MHz": 0.142}, "H3": {"Vzz_1e21_V_per_m2": 2.66, "asymmetry": 0.09, "isotope": "2H", "quadrupole_coupling_size_MHz": 0.184, "highest_NQR_line_MHz": 0.142}, "H4": {"Vzz_1e21_V_per_m2": 2.55, "asymmetry": 0.06, "isotope": "2H", "quadrupole_coupling_size_MHz": 0.176, "highest_NQR_line_MHz": 0.135}, "H5": {"Vzz_1e21_V_per_m2": 2.65, "asymmetry": 0.08, "isotope": "2H", "quadrupole_coupling_size_MHz": 0.183, "highest_NQR_line_MHz": 0.141}, "H6": {"Vzz_1e21_V_per_m2": 2.6, "asymmetry": 0.08, "isotope": "2H", "quadrupole_coupling_size_MHz": 0.18, "highest_NQR_line_MHz": 0.138}, "H7": {"Vzz_1e21_V_per_m2": 2.54, "asymmetry": 0.08, "isotope": "2H", "quadrupole_coupling_size_MHz": 0.175, "highest_NQR_line_MHz": 0.135}, "H8": {"Vzz_1e21_V_per_m2": 2.91, "asymmetry": 0.21, "isotope": "2H", "quadrupole_coupling_size_MHz": 0.201, "highest_NQR_line_MHz": 0.162}, "S": {"Vzz_1e21_V_per_m2": 21.0, "asymmetry": 0.64, "isotope": "33S", "quadrupole_coupling_size_MHz": 35.2, "highest_NQR_line_MHz": 18.8}}}, "ground_state": {"method": "r²SCAN+rVV10", "program": "dft", "energy_above_hull_meV_per_atom": 192, "magnetic_order": "none"}, "notes_on_the_results": {"notes": ["The remaining notes are on the crystal's structure and ground state.", "Its volume ends 6% smaller than in the measured structure from which it began. The calculation leaves out thermal and zero-point expansion."]}, "run_times": {"this_property": ["r²SCAN+rVV10 single point with electric field gradients (66 atoms, 60 k-points): 45 s on 4 vCPUs (Intel Xeon)."]}}